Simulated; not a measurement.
{"formula": "In3MoO7", "space_group": "P2_1", "property": "dielectric response", "method": {"name": "r²SCAN+U (U = 2.7 eV on Mo) finite displacements for the vibrations and the Born charges, by forces and Berry phases, and HSE06 perturbation theory for the electronic permittivity, at 0 K, in its magnetic order and averaged over that order's domains", "program": "dft", "known_error": "In our tests of this method on magnetic insulators in which HSE06 gave a value, most of them with a U, the electronic permittivity was typically 5% from the measured one (12 crystals, whose mean errors reached 10%), and the static one typically 7% (15, many measured at room temperature, whose mean errors reached 21%), but no tested crystal had a moment on a 4d or 5d metal."}, "notes": ["Perturbation theory here doesn't take r²SCAN with spin, so the electronic permittivity is HSE06's, on the same structure.", "The indices and the reflectance, at normal incidence, hold well below the gap and above the vibrations, and the polarisability is by Clausius and Mossotti's relation. A single permittivity is a mean over directions, and the single index and the reflectance follow from the mean electronic permittivity. The principal indices are listed lowest first, and the birefringence is their spread.", "Tensors have x along a and y in the plane of a and b, and a Born tensor is that of the atom at its site's listed position, with a row for each direction of the field. An element's sites are numbered in the structure's order.", "The listed frequencies are harmonic, at Γ and transverse, with each degenerate set given once. Stability away from Γ wasn't calculated.", "The static permittivity is for a cell that keeps its shape, so it leaves out any part from a piezoelectric strain.", "The remaining notes are on the crystal's structure and ground state.", "The gap in r²SCAN+U may be too narrow, but a U on Mo or W can also open a gap in a crystal that is really a metal.", "r²SCAN+U can choose the wrong magnetic order, or give one to a crystal that really has none.", "A U can give moments to a compound with one d electron that really has none, as it does the metal SrVO₃, and VO₂, whose ions really pair.", "With a U, an order of the d orbitals can distort a crystal far more than it really does."], "caution": "Some of these results are doubtful; see the notes after them.", "structure": {"cell": {"a": 6.093, "b": 7.248, "c": 6.379, "beta": 108.63}, "sites": [["In", "2a", 0.0024, 0, 0.0234], ["In", "2a", 0.4616, 0.9893, 0.5022], ["In", "2a", 0.488, 0.25, 0.9779], ["Mo", "2a", 0.0016, 0.7556, 0.5032], ["O", "2a", 0.0684, 0.0001, 0.4133], ["O", "2a", 0.1045, 0.2291, 0.8473], ["O", "2a", 0.1137, 0.7788, 0.8334], ["O", "2a", 0.2871, 0.6898, 0.4997], ["O", "2a", 0.3188, 0.2743, 0.5548], ["O", "2a", 0.3809, 0.0032, 0.1576], ["O", "2a", 0.3875, 0.4919, 0.1466]], "relaxed_in": "r²SCAN+U (U = 2.7 eV on Mo)", "starting_structure": "a calculated one from the Alexandria database"}, "values": {"static_permittivity": 37.4, "electronic_permittivity": 5.05, "ionic_permittivity": 32.4, "refractive_index": 2.25, "principal_refractive_indices": [2.212, 2.214, 2.314], "birefringence": 0.102, "reflectance_below_the_gap": 0.147, "electronic_polarisability_Å3_per_formula_unit": 18.3, "static_permittivity_tensor": [[29.2, 0, 3.0], [0, 35.5, 0], [3.0, 0, 47.7]], "electronic_permittivity_tensor": [[5.34, 0, 0.08], [0, 4.9, 0], [0.08, 0, 4.91]], "born_charges_e": [{"site": "In1", "mean": 3.59, "tensor": [[3.71, 0.06, -0.2], [0.02, 3.55, -0.11], [-0.39, 0.19, 3.51]]}, {"site": "In2", "mean": 3.85, "tensor": [[4.73, 0.04, -0.18], [0.12, 3.41, 0.17], [0.03, -0.04, 3.42]]}, {"site": "In3", "mean": 3.53, "tensor": [[3.54, 0.08, 0.48], [0.04, 3.71, -0.01], [0.41, -0.13, 3.35]]}, {"site": "Mo", "mean": 6.51, "tensor": [[7.53, 0.09, 0.29], [0.56, 6.05, -1.15], [0.38, -0.5, 5.95]]}, {"site": "O1", "mean": -2.65, "tensor": [[-1.92, -0.07, 0.16], [-0.16, -4.63, 0.15], [0.16, 0.07, -1.38]]}, {"site": "O2", "mean": -2.31, "tensor": [[-1.84, -0.06, -0.05], [-0.02, -1.95, 0.3], [0.14, 0.26, -3.15]]}, {"site": "O3", "mean": -2.51, "tensor": [[-1.85, 0.03, -0.04], [0.01, -1.84, -0.35], [-0.06, -0.23, -3.85]]}, {"site": "O4", "mean": -2.65, "tensor": [[-4.57, 0.54, 0.04], [0.73, -2.0, 0.07], [-0.08, -0.01, -1.38]]}, {"site": "O5", "mean": -2.85, "tensor": [[-4.68, -0.02, -0.41], [-0.55, -2.07, -0.16], [-0.47, -0.01, -1.8]]}, {"site": "O6", "mean": -2.27, "tensor": [[-2.4, 0.09, -0.04], [-0.02, -2.11, 0.06], [0.1, 0.08, -2.3]]}, {"site": "O7", "mean": -2.25, "tensor": [[-2.25, -0.08, -0.04], [0.01, -2.12, -0.08], [-0.23, 0, -2.37]]}], "infrared_active_frequencies_cm-1": [50, 78, 86, 97, 101, 103, 111, 117, 123, 134, 141, 148, 152, 158, 160, 172, 176, 187, 191, 191, 194, 199, 213, 222, 233, 248, 260, 271, 272, 286, 288, 300, 310, 311, 318, 325, 346, 347, 371, 373, 389, 396, 404, 423, 431, 444, 453, 463, 480, 498, 526, 526, 536, 537, 569, 592, 594, 637, 668, 697, 761, 874, 894], "permittivity_that_each_adds": [4.33, 7.38, 1.83, 0.92, 0.02, 3.17, 0.01, 0.11, 0.15, 0.69, 0.07, 0.17, 0.01, 0.03, 1.22, 1.1, 1.09, 0.12, 0.77, 0.06, 1.07, 0.01, 0.14, 0.12, 0.39, 0.42, 0.07, 0.07, 0.04, 1.04, 1.18, 0.23, 0.22, 0.86, 0.25, 0.08, 0.02, 0.13, 0.0, 0.21, 0.0, 0.4, 0.09, 0.06, 0.29, 0.44, 0.02, 0.03, 0.01, 0.13, 0.07, 0.01, 0.21, 0.0, 0.05, 0.07, 0.22, 0.0, 0.31, 0.11, 0.06, 0.0, 0.02], "other_optical_frequencies_cm-1": [], "highest_polar_longitudinal_frequency_cm-1": 907}, "ground_state": {"method": "r²SCAN+U", "program": "dft", "energy_above_hull_meV_per_atom": 81, "magnetic_order": "ferromagnetic", "kind_of_order_is_decided_in_this_method": false}, "notes_on_the_results": {"notes": ["Of the 32.4 that the ions add to the mean permittivity, 7.38 comes from the vibration at 78 cm⁻¹ (kinetic energy 58% In and 42% O), 4.33 from that at 50 cm⁻¹ (51% In, 39% O and 10% Mo) and 3.17 from that at 103 cm⁻¹ (67% In, 17% O and 15% Mo). The polar vibrations' mean frequency, weighted by what each adds and taken over inverse squares, is 91 cm⁻¹.", "The lowest optical vibration's kinetic energy is 51% In, 39% O and 10% Mo, and the highest one's 99% O.", "Where the gap without exact exchange is narrow or closed, as it is here, HSE06's electronic permittivity can be far off.", "For comparison, the crystal was relaxed again and calculated wholly in PBEsol, with a U of 4.38 eV on Mo. Its volume there is 0.1% smaller. Its gap on the k-mesh is then 0.88 eV. That gives a mean electronic permittivity of 6.04 and a static one of 38.6, with the lowest vibration at 46 cm⁻¹. That relaxation, and any run in PBEsol with phonons or Berry phases, count in this record's times, but not in its values.", "The remaining notes are on the crystal's structure and ground state.", "The crystal's relaxation began in space group C222_1 with 22 atoms in the primitive cell, and didn't keep that symmetry.", "The magnetic order is undecided, since an order that lay near or below parallel spins in rougher runs has no final run on this structure."]}, "run_times": {"this_property": ["r²SCAN+U finite-difference Γ-point phonons with their ground state (22 atoms, 60 k-points, spin-polarised): 75 min on 16 vCPUs (Intel Xeon).", "r²SCAN+U single point with Berry-phase polarisation, 133 runs (22 atoms, 100 k-points, spin-polarised): 28 to 77 s each on 16 vCPUs, summing to 1.9 h.", "HSE06 single point (22 atoms, 3×3×3 k-mesh, spin-polarised): 9.9 min on 16 vCPUs (Intel Xeon).", "HSE06 DFPT permittivity and Born charges with their ground state (22 atoms, 3×3×3 k-mesh, further k-points of its own for the field's response, spin-polarised): 12 min on 32 vCPUs (Intel Xeon).", "PBEsol+U single point, 4 runs (spin-polarised): from 22 s (44 atoms, 20 k-points) to 97 s (44 atoms, 96 k-points) on 16 vCPUs (AMD EPYC), summing to 2.8 min.", "PBEsol+U search for the lowest filling of the orbitals (44 atoms, 6 k-points, spin-polarised, light settings): 5.3 min on 4 vCPUs (AMD EPYC).", "PBEsol+U relaxation, 2 runs (44 atoms, spin-polarised): 85 s (84 k-points, 2 steps) and 2.8 min (40 k-points, 11 steps) on 16 vCPUs (AMD EPYC).", "PBEsol+U single point with band energies, 3 runs (22 atoms, 144 k-points, spin-polarised): from 28 s (bands at 30 k-points) to 97 s (bands at 251 k-points) on 16 vCPUs (AMD EPYC), summing to 2.8 min.", "PBEsol+U DFPT Γ-point phonons, permittivity and Born charges with their ground state (22 atoms, 90 k-points, further k-points of its own for the field's response, spin-polarised): 9.2 min on 16 vCPUs (Intel Xeon).", "PBEsol+U DFPT Γ-point phonons with their ground state (22 atoms, 336 k-points, spin-polarised): 28 min on 16 vCPUs (Intel Xeon).", "Together these used 72 vCPU-hours."]}}